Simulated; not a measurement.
{"formula": "MgZr2C", "space_group": "R-3m", "property": "electric field gradients and quadrupole couplings", "method": {"name": "r²SCAN", "program": "dft", "known_error": "In our tests on 74 crystals, 83 quadrupole couplings of various elements lay typically 10% from the measured ones, and within 25% four times in five, though small ones can be far off."}, "notes": ["The gradients are for atoms at rest. Vzz is the tensor's principal value of largest size. A coupling is the size of eQVzz/h, for the isotope's tabulated quadrupole moment Q (Stone, IAEA, INDC(NDS)-0833, 2021)."], "caution": "Some of these results are doubtful; see the notes after them.", "structure": {"cell": {"a": 3.326, "c": 23.624}, "sites": [["Mg", "3a", 0, 0, 0], ["Zr", "6c", 0, 0, 0.2195], ["C", "3b", 0, 0, 0.5]], "relaxed_in": "r²SCAN", "starting_structure": "a calculated one from the Alexandria database"}, "values": {"sites": {"Mg": {"Vzz_1e21_V_per_m2": -1.84, "asymmetry": 0.0, "Vzz_axis": "along c", "isotope": "25Mg", "quadrupole_coupling_size_MHz": 8.86, "highest_NQR_line_MHz": 2.66}, "Zr": {"Vzz_1e21_V_per_m2": 6.66, "asymmetry": 0.0, "isotope": "91Zr", "quadrupole_coupling_size_MHz": 28.3, "highest_NQR_line_MHz": 8.5}, "C": {"Vzz_1e21_V_per_m2": 0.14, "asymmetry": 0.0}}}, "ground_state": {"method": "r²SCAN", "program": "dft", "energy_above_hull_meV_per_atom": 0, "magnetic_order": "none"}, "notes_on_the_results": {"notes": ["At Zr and C, a coarser mesh of k-points may change the gradient by up to a quarter, or by 0.04 × 10²¹ V/m² where it is small."]}, "run_times": {"this_property": ["r²SCAN single point with electric field gradients, 2 runs (4 atoms): 13 s (6,272 k-points) and 28 s (15,125 k-points) on 16 vCPUs (Intel Xeon)."]}}